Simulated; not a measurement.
{"formula": "K3Ta3Si2O13", "space_group": "P-62m", "property": "electric field gradients and quadrupole couplings", "method": {"name": "r²SCAN", "program": "dft", "known_error": "In our tests on 74 crystals, 83 quadrupole couplings of various elements lay typically 10% from the measured ones, and within 25% four times in five, though small ones can be far off."}, "notes": ["The gradients are for atoms at rest. Vzz is the tensor's principal value of largest size. A coupling is the size of eQVzz/h, for the isotope's tabulated quadrupole moment Q (Stone, IAEA, INDC(NDS)-0833, 2021). A site's number counts its element's sites in the structure's order.", "Spin–orbit coupling is left out, which can move the gradients at and beside Ta. In our tests it moved some heavy elements' by next to nothing, and Bi's in Bi₂Se₃ by over half.", "The remaining notes are on the crystal's structure and ground state.", "A real form can lie above another if it is made at high pressure or temperature. DFT can also misrank two forms, as r²SCAN puts rutile above anatase, and hcp Co above bcc.", "In a wide-gap oxide of Ti, V, Nb, Ta, Mo or W, the gap in r²SCAN is typically 0 to 15% below the measured edge of absorption, by our tests."], "caution": "Some of these results are doubtful; see the notes after them.", "structure": {"cell": {"a": 9.103, "c": 7.784}, "sites": [["K", "3f", 0.3953, 0, 0], ["K", "3g", 0.4015, 0, 0.5], ["Ta", "6i", 0.7629, 0, 0.2501], ["Si", "4h", "1/3", "2/3", 0.2109], ["O", "2c", "1/3", "2/3", 0], ["O", "3f", 0.7262, 0, 0], ["O", "3g", 0.7728, 0, 0.5], ["O", "6i", 0.1767, 0, 0.2314], ["O", "12l", 0.1808, 0.6948, 0.2733]], "relaxed_in": "r²SCAN", "starting_structure": "a measured one from the Crystallography Open Database"}, "values": {"sites": {"K1": {"Vzz_1e21_V_per_m2": -1.96, "asymmetry": 0.5, "Vzz_axis": "at right angles to c", "isotope": "39K", "quadrupole_coupling_size_MHz": 2.86, "highest_NQR_line_MHz": 1.49}, "K2": {"Vzz_1e21_V_per_m2": -0.7, "asymmetry": 0.61, "Vzz_axis": "at right angles to c", "isotope": "39K", "quadrupole_coupling_size_MHz": 1.02, "highest_NQR_line_MHz": 0.538}, "Ta": {"Vzz_1e21_V_per_m2": -14.9, "asymmetry": 0.07, "isotope": "181Ta", "quadrupole_coupling_size_MHz": 1145, "highest_NQR_line_MHz": 245}, "Si": {"Vzz_1e21_V_per_m2": 2.79, "asymmetry": 0.0}, "O1": {"Vzz_1e21_V_per_m2": 9.37, "asymmetry": 0.0, "isotope": "17O", "quadrupole_coupling_size_MHz": 5.8, "highest_NQR_line_MHz": 1.74}, "O2": {"Vzz_1e21_V_per_m2": 1.58, "asymmetry": 0.82, "isotope": "17O", "quadrupole_coupling_size_MHz": 0.981, "highest_NQR_line_MHz": 0.267}, "O3": {"Vzz_1e21_V_per_m2": 1.43, "asymmetry": 0.55, "isotope": "17O", "quadrupole_coupling_size_MHz": 0.884, "highest_NQR_line_MHz": 0.252}, "O4": {"Vzz_1e21_V_per_m2": 2.08, "asymmetry": 0.61, "isotope": "17O", "quadrupole_coupling_size_MHz": 1.29, "highest_NQR_line_MHz": 0.363}, "O5": {"Vzz_1e21_V_per_m2": 5.81, "asymmetry": 0.26, "isotope": "17O", "quadrupole_coupling_size_MHz": 3.6, "highest_NQR_line_MHz": 1.06}}}, "ground_state": {"method": "r²SCAN", "program": "dft", "energy_above_hull_meV_per_atom": 6, "magnetic_order": "none"}, "notes_on_the_results": {"notes": ["Where the asymmetry is near 1, Vzz's sign and axis say little.", "The remaining notes are on the crystal's structure and ground state.", "The crystal lies 6 meV per atom above another structure of this formula, one built by analogy with a form of K₃U₃Si₂O₁₃, in space group P31c."]}, "run_times": {"this_property": ["r²SCAN single point with electric field gradients (42 atoms, 80 k-points): 17 s on 16 vCPUs (AMD EPYC)."]}}